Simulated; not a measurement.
{"formula": "YTeO4F", "space_group": "C2/m", "property": "band gap", "method": {"name": "HSE06, without phonons or spin–orbit coupling, but for the values that name the coupling", "program": "dft", "known_error": "In our tests on crystals other than halides to which it gave 4 to 6 eV, HSE06 missed 14 measured band gaps by 0.4 eV on average, nearly always too narrow, and 28 edges of absorption by as much, either way."}, "notes": ["The change that spin–orbit coupling makes to the gap is from HSE06 made self-consistent with it."], "values": {"band_gap_eV": 4.83, "gap_type": "direct", "valence_top_at": "Γ", "conduction_bottom_at": "Γ", "least_direct_gap_eV": 4.83, "band_gap_with_spin_orbit_eV": 4.83, "least_direct_gap_with_spin_orbit_eV": 4.83}, "structure": {"cell": {"a": 9.302, "b": 7.248, "c": 6.958, "beta": 106.18}, "sites": [["Y", "4i", 0.202, 0, 0.1125], ["Te", "4i", 0.3494, 0, 0.7083], ["O", "4i", 0.2244, 0, 0.4593], ["O", "4i", 0.4538, 0, 0.2736], ["O", "8j", 0.1942, 0.3149, 0.1386], ["F", "4i", 0.0229, 0, 0.8327]], "relaxed_in": "r²SCAN", "starting_structure": "a calculated one from the Alexandria database"}, "ground_state": {"method": "r²SCAN", "program": "dft", "energy_above_hull_meV_per_atom": 126, "band_gap_eV": 3.59, "band_gap_with_spin_orbit_eV": 3.6, "magnetic_order": "none"}, "run_times": {"this_property": ["HSE06 single point with band energies, 2 runs (14 atoms): 10 s (18 k-points, bands at 1 k-point) and 15 s (30 k-points, bands at 5 k-points) on 16 vCPUs (AMD EPYC).", "HSE06+SOC single point with band energies (14 atoms, 18 k-points, bands at 1 k-point): 49 s on 16 vCPUs (AMD EPYC).", "Together these used 20 vCPU-minutes."]}}